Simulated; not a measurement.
{"guest": "Ru", "face": "NiAl(110)", "about": "Ru in place of Ni, from the face inwards. That bears on whether it gathers at the face of a growing film of NiAl, or is buried in it. The face was cut from the crystal with a = 2.88 Å, with Al and Ni outermost.", "method": "Plane-wave PAW DFT in VASP 6.6.1, with its usual datasets at 450 eV. rev-vdW-DF2 made the structures, from the proposals of the learned potential PET-MAD. RPBE, BEEF-vdW and r²SCAN+rVV10 are single points on those, with all lengths scaled to each one's own lattice. The face is an ideal one, in a small cell with no other defect, and energies are electronic unless they say otherwise. The slab is Al36Ni36, 10.3 Å thick with its lowest 24 atoms held, in a cell of 0.70 nm² by 23.7 Å. Its k-mesh is 3×3 for structures and 4×4 shifted for energies, which are extrapolated from a Gaussian smearing of 0.2 eV, and have a dipole correction. The slab's runs have no spin, and each state was tested for a magnet from one start in rev-vdW-DF2. Against rev-vdW-DF2's, lengths are +1.3% in RPBE, +0.7% in BEEF-vdW, -0.7% in r²SCAN+rVV10. The guest is counted from solid Ru, and the atom that it replaces from ferromagnetic solid Ni, which needn't be in equilibrium with this compound.", "search": "One Ni atom was replaced in each of 3 of its planes. At each site, PET-MAD relaxed 32 starts up to 1.5 Å off the site, and DFT the lowest one or two that stayed within 2.4 Å of it and left the other atoms on theirs. Any structure in which whole planes of the film had slid was set aside, even if lower, since these values are for the unfaulted film. The guest may be lower between the atoms, on top of the face, or where a neighbour has filled the site, none of which is sought here, and nor is any barrier.", "known_errors": ["Our check against measurements, mostly quoted ones, had only lone atoms in pure metals, with no halogen and only two on a lattice site. It added the interstitials' zero-point energies. For the deepest H's energy against the enthalpy of solution in the bulk, in 14 cases (H), rev-vdW-DF2 was off by a mean 0.11 eV (24% of their mean size), and by 21% in the changes between them, which met our mark. The first figure is 42% in RPBE, 52% in BEEF-vdW and 23% in r²SCAN+rVV10. For the face's state against the deepest, beside the enthalpy of segregation, in 15 cases (C, S, Si and H), rev-vdW-DF2 was off by a mean 0.29 eV (23% of their mean size), and by 56% in the changes between them, which missed our mark. The first figure is 25% in RPBE, 25% in BEEF-vdW and 30% in r²SCAN+rVV10. Those on a lattice site were off by 0.70 eV (50%) and 0.75 eV (79%), against measurements that we had marked beforehand as weak.", "In random samples, the differences between a case's states and tops moved by a mean 0.01 eV (1% of their mean size) and at most 0.10 eV, in 174 cases, with two more k-points each way in rev-vdW-DF2. Lone atoms' formation energies then moved by a mean 0.01 eV (1% of their mean size) and at most 0.14 eV, in 171 cases. The Bader charges' grid wasn't tested.", "Our DFT code, a second code with its own datasets, differed on the energies between states and tops by a mean 0.02 eV (1% of their mean size) and at most 0.14 eV, in 122 cases, and in r²SCAN+rVV10 by a mean 0.02 eV (1% of their mean size) and at most 0.15 eV, in 122 cases. It didn't repeat the formation energies.", "On lattice sites, a larger slab moved those differences in rev-vdW-DF2 by a mean 0.11 eV (13% of their mean size) and at most 0.53 eV, in 18 cases, and the formation energies by a mean 0.09 eV (5% of their mean size) and at most 0.59 eV, in 20 cases.", "Between the atoms, a larger slab moved those differences in rev-vdW-DF2 by a mean 0.08 eV (4% of their mean size) and at most 0.37 eV, in 9 cases, and the formation energies by a mean 0.05 eV (4% of their mean size) and at most 0.20 eV, in 9 cases.", "With three times the starts, on the same potential, 1 of 119 states and 1 of 15 tops were new or over 0.05 eV lower."], "sites": [{"site_under_the_outermost_atoms_Å": 0.2, "the_guest_lies": "in the site", "formation_energy_eV": {"rev-vdW-DF2": 0.22, "RPBE": 0.11, "BEEF-vdW": 0.12, "r²SCAN+rVV10": 0.09, "range": "0.13 eV, 96% of their mean size", "signs": "agree"}, "energy_over_that_at_4.2_Å_eV": {"rev-vdW-DF2": 0.2, "RPBE": 0.17, "BEEF-vdW": 0.17, "r²SCAN+rVV10": 0.19, "range": "0.03 eV, 16% of their mean size", "signs": "agree"}, "in_rev-vdW-DF2": {"move_off_the_site_Å": 0.08, "height_over_the_clean_face's_outermost_atoms_Å": -0.12, "nearest_neighbours_Å": {"Al": [2.47, 2.47, 2.53, 2.53, 2.53, 2.53], "Ni": [2.88, 2.88, 2.91, 2.92]}, "bader_charge_e": -2.32, "largest_move_of_a_film_atom_Å": 0.05, "it_and_its_neighbours_Å": "Ru 0.00 0.00 -0.12; Al -0.48 1.35 -2.12; Al 0.48 -1.35 -2.12; Al -1.45 -2.06 0.03; Al 1.45 2.06 0.03; Al -2.43 0.69 0.03; Al 2.43 -0.69 0.03; Ni -1.94 -0.68 -2.14; Ni 1.94 0.68 -2.14; Ni 0.97 -2.75 -0.18; Ni -0.97 2.75 -0.18"}}, {"site_under_the_outermost_atoms_Å": 2.1, "the_guest_lies": "in the site", "formation_energy_eV": {"rev-vdW-DF2": 0.14, "RPBE": 0.06, "BEEF-vdW": 0.07, "r²SCAN+rVV10": 0.02, "range": "0.12 eV, of values near zero", "signs": "too near zero to tell"}, "energy_over_that_at_4.2_Å_eV": {"rev-vdW-DF2": 0.12, "RPBE": 0.12, "BEEF-vdW": 0.12, "r²SCAN+rVV10": 0.13, "range": "0.01 eV, 8% of their mean size", "signs": "agree"}, "in_rev-vdW-DF2": {"move_off_the_site_Å": 0.01, "height_over_the_clean_face's_outermost_atoms_Å": -2.14, "nearest_neighbours_Å": {"Al": [2.51, 2.51, 2.52, 2.52, 2.52, 2.52, 2.61, 2.61], "Ni": [2.84, 2.84, 2.87, 2.87, 2.9, 2.9]}, "bader_charge_e": -2.54, "largest_move_of_a_film_atom_Å": 0.05, "it_and_its_neighbours_Å": "Ru 0.00 0.00 -2.14; Al -0.49 1.37 -4.18; Al 0.48 -1.37 -4.18; Al 1.46 2.06 -2.10; Al -1.46 -2.06 -2.11; Al 2.43 -0.69 -2.11; Al -2.43 0.69 -2.11; Al -0.48 1.38 0.02; Al 0.48 -1.38 0.02; Ni 1.93 0.67 -0.17; Ni -1.93 -0.67 -0.17; Ni 1.92 0.68 -4.16; Ni -1.92 -0.68 -4.16; Ni -0.96 2.73 -2.14; Ni 0.96 -2.73 -2.14"}}, {"site_under_the_outermost_atoms_Å": 4.2, "the_guest_lies": "in the site", "formation_energy_eV": {"rev-vdW-DF2": 0.02, "RPBE": -0.06, "BEEF-vdW": -0.05, "r²SCAN+rVV10": -0.11, "range": "0.13 eV, of values near zero", "signs": "too near zero to tell"}, "in_rev-vdW-DF2": {"move_off_the_site_Å": 0.01, "height_over_the_clean_face's_outermost_atoms_Å": -4.14, "nearest_neighbours_Å": {"Al": [2.52, 2.52, 2.52, 2.52, 2.53, 2.53, 2.53, 2.53], "Ni": [2.87, 2.87, 2.88, 2.88, 2.89, 2.9]}, "bader_charge_e": -2.7, "largest_move_of_a_film_atom_Å": 0.06, "it_and_its_neighbours_Å": "Ru 0.00 0.00 -4.14; Al 2.43 -0.69 -4.15; Al -2.43 0.69 -4.15; Al -1.45 -2.06 -4.15; Al 1.45 2.06 -4.15; Al -0.49 1.37 -2.07; Al 0.49 -1.37 -2.07; Al -0.49 1.38 -6.21; Al 0.49 -1.38 -6.21; Ni 1.92 0.68 -2.12; Ni -1.92 -0.68 -2.12; Ni 1.91 0.68 -6.19; Ni -1.91 -0.68 -6.19; Ni 0.97 -2.73 -4.14; Ni -0.97 2.73 -4.14"}}], "run_times": ["rev-vdW-DF2 single points on a crystal at several volumes in VASP, 3 runs (1 to 2 atoms): 356 to 381 s each on 16 vCPUs (AMD EPYC).", "RPBE single points on a crystal at several volumes in VASP, 3 runs (1 to 2 atoms): 28 to 45 s each on 16 vCPUs (AMD EPYC).", "BEEF-vdW single points on a crystal at several volumes in VASP, 3 runs (1 to 2 atoms): 380 to 385 s each on 16 vCPUs (AMD EPYC).", "r²SCAN+rVV10 single points on a crystal at several volumes in VASP, 3 runs (1 to 2 atoms): 86 to 132 s each on 16 vCPUs (AMD EPYC).", "a search with the learned potential PET-MAD, 4 runs (72 atoms): 42 to 67 s each on 16 vCPUs (AMD EPYC).", "rev-vdW-DF2 relaxation of a slab in VASP, with the learned potential PET-MAD choosing the steps, 5 runs (72 atoms): 704 to 973 s each on 16 vCPUs (AMD EPYC).", "rev-vdW-DF2 single point on a slab in VASP, with Bader's charges by critic2, 4 runs (72 atoms): 439 to 493 s each on 16 vCPUs (AMD EPYC, Intel Xeon).", "RPBE, BEEF-vdW and r²SCAN+rVV10 single points on a slab in VASP, 4 runs (72 atoms): 2,089 to 3,980 s each on 16 vCPUs (AMD EPYC, Intel Xeon).", "rev-vdW-DF2 test for spin in VASP, 4 runs (72 atoms): 1,205 to 7,290 s each on 16 vCPUs (AMD EPYC, Intel Xeon)."]}